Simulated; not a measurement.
{"series": "addition to dangling bonds, as the face changes (reaction: SiH₂(g) → SiH₂*; crystal: Si; cover of the other sites: H)", "what_changes": "the face", "about": "These values are gathered from the members' own records, and the series may have further members that aren't given here. A pair of members is compared in the methods that have both. The methods disagree on it if two put it in opposite orders, each by more than any stated margin, and it's otherwise too close to tell if one is within that margin. Signs are counted likewise. A percentage is null where the mean size is within the margin. Agreement between methods doesn't show that they're right.", "quantities": [{"quantity": "the largest rise on the whole way from the reactants to the products, any desorption included, in eV", "methods_and_checks": [{"for": ["(001)-2×1 with rebonded SB steps, at two neighbouring rebonded atoms at a step's foot (bare Si and bare Si)", "(001)-2×1 with unrebonded SB steps, at two neighbouring atoms of a step's edge (bare Si and bare Si)"], "about": "Plane-wave PAW DFT on slabs in the DFT code, with no zero-point terms. A learned potential proposed the structures, r²SCAN+rVV10 converged them, and any other method is a single point on those. This sort of step missed our check against measurements. Against the measured activation energy of acetylene's sticking on Si(001), with zero-point terms added and the lowest of our mechanisms, r²SCAN+rVV10 was 0.50 eV too low (311% of its size). On the same structures the error was 0.48 eV (302%) in HSE06-D3(BJ), 0.41 eV (255%) in rev-vdW-DF2, 0.01 eV (6%) in RPBE. An apparent activation energy of sticking is only a rough measure of the saddle's energy from the gas. RPBE has no dispersion term, so can put a state that dispersion binds, as it does a large adsorbed molecule, far too high. The methods' agreement is therefore also counted without it."}, {"for": ["(001)-2×1, at the two atoms of one dimer (bare Si and bare Si)", "(110), at two bonded surface atoms (bare Si and bare Si)"], "about": "Plane-wave PAW DFT on slabs in the DFT code, with no zero-point terms. A learned potential proposed the structures, r²SCAN+rVV10 converged them, and any other method is a single point on those. This sort of step missed our check against measurements. Against the measured activation energy of acetylene's sticking on Si(001), with zero-point terms added and the lowest of our mechanisms, r²SCAN+rVV10 was 0.50 eV too low (311% of its size). On the same structures the error was 0.48 eV (302%) in HSE06-D3(BJ), 0.41 eV (255%) in rev-vdW-DF2, 0.01 eV (6%) in RPBE. An apparent activation energy of sticking is only a rough measure of the saddle's energy from the gas. RPBE has no dispersion term, so can put a state that dispersion binds, as it does a large adsorbed molecule, far too high. The methods' agreement is therefore also counted without it. A value “on a cluster” is a hybrid's on the slab, corrected to the named method on a cluster that is cut from it, and so isn't independent of that hybrid's."}], "members": [{"member": "(001)-2×1 with rebonded SB steps, at two neighbouring rebonded atoms at a step's foot (bare Si and bare Si)", "note": "No saddle was found. Its own record lists a doubt.", "r²SCAN+rVV10": 0.0}, {"member": "(001)-2×1 with unrebonded SB steps, at two neighbouring atoms of a step's edge (bare Si and bare Si)", "note": "Its own record lists a doubt. Its barrier counts from a state that already has one of the new bonds, so its saddle is only the later part's.", "r²SCAN+rVV10": 0.08, "HSE06-D3(BJ)": 0.07, "rev-vdW-DF2": 0.02, "RPBE": 0.06}, {"member": "(001)-2×1, at the two atoms of one dimer (bare Si and bare Si)", "note": "No saddle was found. Its own record lists a doubt.", "r²SCAN+rVV10": 0.0}, {"member": "(110), at two bonded surface atoms (bare Si and bare Si)", "note": "No saddle was found. Its own record lists a doubt.", "r²SCAN+rVV10": 0.0}]}, {"quantity": "the reaction energy, in eV", "methods_and_checks": [{"for": ["(001)-2×1 with rebonded SB steps, at two neighbouring rebonded atoms at a step's foot (bare Si and bare Si)", "(001)-2×1 with unrebonded SB steps, at two neighbouring atoms of a step's edge (bare Si and bare Si)"], "about": "Plane-wave PAW DFT on slabs in the DFT code, with no zero-point terms. A learned potential proposed the structures, r²SCAN+rVV10 converged them, and any other method is a single point on those. This sort of step missed our check against measurements. Against the measured activation energy of acetylene's sticking on Si(001), with zero-point terms added and the lowest of our mechanisms, r²SCAN+rVV10 was 0.50 eV too low (311% of its size). On the same structures the error was 0.48 eV (302%) in HSE06-D3(BJ), 0.41 eV (255%) in rev-vdW-DF2, 0.01 eV (6%) in RPBE. An apparent activation energy of sticking is only a rough measure of the saddle's energy from the gas. RPBE has no dispersion term, so can put a state that dispersion binds, as it does a large adsorbed molecule, far too high. The methods' agreement is therefore also counted without it."}, {"for": ["(001)-2×1, at the two atoms of one dimer (bare Si and bare Si)", "(110), at two bonded surface atoms (bare Si and bare Si)"], "about": "Plane-wave PAW DFT on slabs in the DFT code, with no zero-point terms. A learned potential proposed the structures, r²SCAN+rVV10 converged them, and any other method is a single point on those. This sort of step missed our check against measurements. Against the measured activation energy of acetylene's sticking on Si(001), with zero-point terms added and the lowest of our mechanisms, r²SCAN+rVV10 was 0.50 eV too low (311% of its size). On the same structures the error was 0.48 eV (302%) in HSE06-D3(BJ), 0.41 eV (255%) in rev-vdW-DF2, 0.01 eV (6%) in RPBE. An apparent activation energy of sticking is only a rough measure of the saddle's energy from the gas. RPBE has no dispersion term, so can put a state that dispersion binds, as it does a large adsorbed molecule, far too high. The methods' agreement is therefore also counted without it. A value “on a cluster” is a hybrid's on the slab, corrected to the named method on a cluster that is cut from it, and so isn't independent of that hybrid's."}], "members": [{"member": "(001)-2×1 with rebonded SB steps, at two neighbouring rebonded atoms at a step's foot (bare Si and bare Si)", "note": "Its own record lists a doubt.", "r²SCAN+rVV10": -4.07, "HSE06-D3(BJ)": -4.12, "rev-vdW-DF2": -3.91, "RPBE": -3.57, "ωB97M-V": -4.0}, {"member": "(001)-2×1 with unrebonded SB steps, at two neighbouring atoms of a step's edge (bare Si and bare Si)", "note": "Its own record lists a doubt. Its barrier counts from a state that already has one of the new bonds, so its saddle is only the later part's.", "r²SCAN+rVV10": -3.97, "HSE06-D3(BJ)": -4.07, "rev-vdW-DF2": -3.8, "RPBE": -3.29}, {"member": "(001)-2×1, at the two atoms of one dimer (bare Si and bare Si)", "note": "Its own record lists a doubt.", "r²SCAN+rVV10": -3.85, "CCSD(T) on a cluster": -3.52, "HSE06-D3(BJ)": -3.81, "rev-vdW-DF2": -3.43, "RPBE": -3.12, "ωB97M-V on a cluster": -3.47}, {"member": "(110), at two bonded surface atoms (bare Si and bare Si)", "note": "Its own record lists a doubt.", "r²SCAN+rVV10": -3.54, "CCSD(T) on a cluster": -3.22, "HSE06-D3(BJ)": -3.48, "rev-vdW-DF2": -3.1, "RPBE": -2.77, "ωB97M-V on a cluster": -3.14}], "agreement": {"margin": 0.03, "all methods but RPBE and CCSD(T) on a cluster and ωB97M-V on a cluster": {"on_each_member's_sign": {"agree": 4, "disagree": 0}, "on_each_pair's_order": {"agree": 6, "disagree": 0}}, "all methods": {"on_each_member's_sign": {"agree": 4, "disagree": 0}, "on_each_pair's_order": {"agree": 6, "disagree": 0}}, "HSE06-D3(BJ) against r²SCAN+rVV10": {"on_each_member's_sign": {"agree": 4, "disagree": 0}, "on_each_pair's_order": {"agree": 6, "disagree": 0}, "mean_difference": -0.0125, "mean_absolute_difference_as_percent_of_the_mean_size": 1.6, "mean_absolute_difference_in_changes_between_members_as_percent_of_their_mean_size": 33.3}, "rev-vdW-DF2 against r²SCAN+rVV10": {"on_each_member's_sign": {"agree": 4, "disagree": 0}, "on_each_pair's_order": {"agree": 6, "disagree": 0}, "mean_difference": 0.298, "mean_absolute_difference_as_percent_of_the_mean_size": 7.7, "mean_absolute_difference_in_changes_between_members_as_percent_of_their_mean_size": 63.7}, "RPBE against r²SCAN+rVV10": {"on_each_member's_sign": {"agree": 4, "disagree": 0}, "on_each_pair's_order": {"agree": 6, "disagree": 0}, "mean_difference": 0.67, "mean_absolute_difference_as_percent_of_the_mean_size": 17.4, "mean_absolute_difference_in_changes_between_members_as_percent_of_their_mean_size": 50.3}, "CCSD(T) on a cluster against r²SCAN+rVV10": {"on_each_member's_sign": {"agree": 2, "disagree": 0}, "on_each_pair's_order": {"agree": 1, "disagree": 0}, "mean_difference": 0.325, "mean_absolute_difference_as_percent_of_the_mean_size": 8.8, "mean_absolute_difference_in_changes_between_members_as_percent_of_their_mean_size": 3.2}, "ωB97M-V on a cluster against r²SCAN+rVV10": {"on_each_member's_sign": {"agree": 2, "disagree": 0}, "on_each_pair's_order": {"agree": 1, "disagree": 0}, "mean_difference": 0.39, "mean_absolute_difference_as_percent_of_the_mean_size": 10.6, "mean_absolute_difference_in_changes_between_members_as_percent_of_their_mean_size": 6.5}}}]}